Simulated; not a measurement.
{"formula": "Mg0.636Zn0.364Te", "space_group": "P6_3mc", "property": "random alloy", "of": {"alloy": "Mg1-xZnxTe", "x": 0.364}, "method": {"name": "r²SCAN+rVV10 on a special quasirandom cell of 88 atoms, at 0 K and without the entropy of mixing; the gap is HSE06's without spin–orbit coupling, self-consistent on one k-point, plus what a dense mesh adds in the end members, and with degenerate band edges averaged", "program": "The DFT code, and icet 4.0 for the arrangement", "known_error": "In our tests on 14 alloys of tetrahedral semiconductors, the gap (with spin–orbit coupling, where that was calculated) was on average 0.2 eV narrower than the measured one (mostly at low temperature); outside the nitrides the bowing was on average 0.1 eV off, and usually too small; and six alloys' interaction parameters lay on average 0.03 eV from those fitted to phase diagrams, usually above."}, "notes": ["The gap with spin–orbit coupling is HSE06's, less the 0.26 eV that the coupling takes from the end members' gaps in r²SCAN+rVV10, in proportion.", "The distances are means over each shared site's 4 nearest atoms.", "The formation energy is relative to hcp Mg, hcp Zn and trigonal Te.", "Our list of phases has no other structure of this formula, so none was compared."], "structure": {"cell": {"a": 4.46, "c": 7.298}, "sites": [[{"Mg": 0.636, "Zn": 0.364}, "2b", "1/3", "2/3", 0], ["Te", "2b", "1/3", "2/3", 0.375]], "relaxed_in": "r²SCAN+rVV10", "starting_structure": "one between the relaxed MgTe and ZnTe, both begun in the structure of MgTe, which is a measured one from the Crystallography Open Database"}, "values": {"band_gap_eV": 2.83, "band_gap_with_spin_orbit_eV": 2.57, "gap_type": "direct", "valence_top_at": "Γ", "conduction_bottom_at": "Γ", "bowing_at_this_x_eV": 0.75, "end_members_gaps_in_this_structure_eV": {"MgTe": 3.38, "ZnTe": 2.35}, "mixing_energy_meV_per_atom": 14.4, "interaction_parameter_eV_per_shared_site": 0.124, "formation_energy_eV_per_atom": -0.833, "density_g_per_cm3": 4.41, "volume_Å3_per_atom": 31.42, "volume_above_vegards_law_percent": 0.0, "mean_nearest_neighbour_distances_Å": {"Mg–Te": 2.78, "Zn–Te": 2.66}}, "ground_state": {"method": "r²SCAN+rVV10", "program": "dft", "energy_above_hull_meV_per_atom": 16}, "notes_on_the_results": {"notes": ["The structure is the supercell's average, in MgTe's symmetry, and the atoms lie up to 0.21 Å from its sites. A learned potential took the relaxation's first steps, and DFT finished it."]}, "run_times": {"this_property": ["r²SCAN+rVV10 single point, 7 runs (4 atoms): from 4 s (75 k-points) to 11 s (176 k-points) on 4 vCPUs, summing to 51 s.", "r²SCAN+rVV10 relaxation, 2 runs (4 atoms): 7 s (75 k-points, 4 steps) and 8 s (108 k-points, 5 steps) on 4 vCPUs (AMD EPYC).", "r²SCAN+rVV10 relaxation (88 atoms, 2×2×2 k-mesh, 4 steps): 2.4 min on 16 vCPUs (AMD EPYC).", "r²SCAN+rVV10 single point with band energies, 6 runs (4 atoms): from 4 s (75 k-points, bands at 3 k-points) to 14 s (75 k-points, bands at 60 k-points) on 4 vCPUs, summing to 46 s.", "r²SCAN+rVV10 single point with band energies (88 atoms, 1 k-point, bands at 1 k-point): 29 s on 16 vCPUs (AMD EPYC).", "r²SCAN+rVV10+SOC single point with band energies, 3 runs (4 atoms): from 8 s (75 k-points, bands at 9 k-points) to 11 s (22 k-points, bands at 4 k-points) on 4 vCPUs, summing to 28 s.", "r²SCAN+rVV10+SOC single point with band energies (4 atoms, 75 k-points, with a search for the band edges over many further k-points): 5 s on 16 vCPUs (AMD EPYC).", "The learned potential PET-MAD, first guess at the structure, which DFT may not use (4 atoms): 12 s on 4 vCPUs (AMD EPYC).", "The learned potential PET-MAD, relaxations of the shaken end members, with the choice of their supercell (88 atoms): 53 s on 4 vCPUs (AMD EPYC).", "HSE06 single point with band energies, 4 runs (4 atoms, bands at 4 k-points): from 11 s (48 k-points) to 20 s (22 k-points) on 16 vCPUs (AMD EPYC), summing to 69 s.", "icet and the learned potential PET-MAD, search for a special quasirandom structure, and its relaxation to start DFT from (88 atoms): 46 s on 4 vCPUs (AMD EPYC).", "HSE06 single point with unfolded bands (88 atoms, 1 k-point, bands at 1 k-point): 20 min on 32 vCPUs (AMD EPYC).", "Together these used 12 vCPU-hours.", "Of these, the runs added for a random alloy's supercell (methods run: r²SCAN+rVV10, a learned potential, HSE06, r²SCAN+rVV10+SOC) used 12 vCPU-hours.", "A calculation may also rest on runs that weren't added for it.", "Its runs, timed or not, include those on its pure end members."]}}